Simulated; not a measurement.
{"formula": "Zr2Pd2Bi", "space_group": "P4/mbm", "property": "plasma frequency and Fermi velocity", "method": {"name": "r²SCAN", "program": "The DFT code and BoltzTraP2 26.3.1", "known_error": "In our tests on 28 metals, its plasma frequencies missed the measured ones by 13% in the median and were mostly too high, most of all in the magnets Fe and FeSn, at 1.7 and 2.6 times the measured."}, "notes": ["BoltzTraP2 interpolated the bands from 672 irreducible k-points. The sums over the Fermi surface are at 300 K, without spin–orbit coupling. The plasma frequency is Drude's, unscreened. All electrons are taken to have one mean free path λ, which isn't calculated. Correlations that make electrons heavier are left out."], "structure": {"cell": {"a": 7.389, "c": 3.699}, "sites": [["Zr", "4g", 0.1652, 0.6652, 0], ["Pd", "4h", 0.3721, 0.8721, 0.5], ["Bi", "2b", 0, 0, 0.5]], "relaxed_in": "r²SCAN", "starting_structure": "a calculated one from the Alexandria database"}, "values": {"plasma_frequency_eV": 3.25, "rms_fermi_velocity_1e5_m_per_s": 4.26, "resistivity_times_mean_free_path_1e-16_ohm_m2": 21.4, "lowest_plasma_frequency_eV": 2.46, "highest_plasma_frequency_eV": 4.42, "resistivity_times_mean_free_path_along_best_axis_1e-16_ohm_m2": 11.6, "resistivity_times_mean_free_path_along_worst_axis_1e-16_ohm_m2": 37.0}, "ground_state": {"method": "r²SCAN", "program": "dft", "energy_above_hull_meV_per_atom": 108, "magnetic_order": "none"}, "notes_on_the_results": {"notes": ["The plasma frequency is 2.46 eV in the ab plane and 4.42 along c, with a root mean square of 3.25. On their own k-mesh, these sums have 0.45 states per eV and atom at the Fermi level.", "The resistivity times λ is 37.0 × 10⁻¹⁶ Ω m² in the ab plane and 11.6 along c, with a harmonic mean of 21.4."]}, "run_times": {"this_property": ["r²SCAN single point with band energies (10 atoms, 216 k-points, bands at 48 k-points): 17 s on 4 vCPUs (AMD EPYC).", "r²SCAN single point with band energies, 6 runs (10 atoms, 216 k-points): from 11 s (bands at 117 k-points) to 31 s (bands at 320 k-points) on 16 vCPUs (AMD EPYC), summing to 2.0 min.", "BoltzTraP2, band interpolation and Boltzmann transport, 4 runs (10 atoms, 7 bands): from 3 s (48 irreducible k-points) to 5 s (672 irreducible k-points) on 4 vCPUs (AMD EPYC), summing to 16 s.", "Together these used 34 vCPU-minutes."]}}